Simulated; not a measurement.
{"material": "amorphous SiO₂/largely crystalline HfO₂ with an oxide layer of 75% B and 25% P", "family": "dipole layers between amorphous silica and largely crystalline hafnia", "design": {"dopant": "P", "codopant": "B", "share": 75}, "added_cations_1e14_per_cm2": {"B": 5.44, "P": 1.81}, "method": "Learned potentials made this structure. NEP89 quenched the two films, and PET-MAD relaxed them, and then, with every mass set to 25 u, melted the middle of the stack at 5000 K, held it at 3200 K for 4.5 ps, cooled it to 1400 K in 9 ps and then to 100 K, and relaxed it. r²SCAN at 500 eV (PAW, Γ point, dipole correction) then relaxed it for up to 12 steps, towards 0.12 eV/Å. Atoms tagged 0 stayed where the potentials put them, and those tagged 2 moved as one body. The undoped stacks' and crystalline oxides' values were calculated beforehand in the DFT code, with the same PAW files. A threshold shift is the vacuum step of a blank, which is the same stack with a layer of HfO₂, less this stack's. In trials with P alone, no chain of bonds joined the silica to the hafnia in 3 of 16 cells. The shift of such a cell is that of two separate faces with the oxide between them, and not of a bonded gate stack.", "check_against_measurements": "This method missed its check: for six elements, differences between mean shifts were 0.32 V off, where 0.25 was allowed and predicting no change gives 0.44. That supports a large change's direction, and not its size. The other quantities are unchecked. No measured shift was compared for B. No measured shift was compared for P.", "limits": "There is no silicon channel, gate metal or fixed charge, and the layer was put at the interface by hand. The potentials have no explicit long-range electrostatics. PET-MAD's energies favour large dipoles more than r²SCAN's do, so it probably exaggerates differences between layers. The slab's free faces can set its gap. The melt's height is fixed by an assumed volume for each oxide, which the added thickness mostly repeats.", "note": "This is one small glass. Its step scatters from glass to glass by 0.6 to 1.2 V, depending on the layer, so only the mean of many is a prediction. A state's shares are as the DFT code divides it among the atoms, and another division would give other shares.", "zero_of_the_shifts": "The blank only adds HfO₂ to HfO₂, which should shift nothing, yet its vacuum step lies 0.26 ± 0.05 V from that of the stack with no layer, for an unknown cause. So the zero of these shifts is unsure by about that much, and those from the blank were mostly more negative than the measured ones.", "threshold_shift_of_all_cells_V": {"mean": -0.31, "standard_error": 0.099, "cells": 124, "mean_from_the_stack_with_no_layer": -0.061}, "r2SCAN": {"vacuum_step_hafnia_less_silica_eV": -1.388, "slab_gap_eV": 4.253, "highest_filled_state_shares": {"O": 0.96, "Si": 0.0, "Hf": 0.04, "B": 0.0, "P": 0.0}, "lowest_empty_state_shares": {"O": 0.37, "Si": 0.0, "Hf": 0.62, "B": 0.0, "P": 0.01}, "threshold_shift_V": 0.413, "largest_force_left_eV_per_angstrom": 0.092, "dopants": {"B": {"effective_coordination_number": 2.95, "oxygen_bond_angstrom": 1.364, "share_of_its_oxygens_on_Si": 0.14, "share_of_its_oxygens_on_Hf": 0.64}, "P": {"effective_coordination_number": 3.96, "oxygen_bond_angstrom": 1.543, "share_of_its_oxygens_on_Si": 0.0, "share_of_its_oxygens_on_Hf": 1.0}}, "Si_O_Si_bridges": 45, "oxygens_on_one_Si": 6, "O_O_bonds": 0}, "structure_from_the_learned_potentials": {"cell_angstrom": [10.5, 10.5, 29.0], "elements": "O O O O O O Si O Si Si Si O O O O O Si Si Si O O O O O O Si Si Si O O O Si O O O O Si O O O O Si O O O O Si Si O O Si Si O O Si O O O O O Si Si Si Si O O O Si O O O Si O O Hf O O Hf O Hf O O O Hf O Hf O O O O Hf O Hf Hf Hf Hf O O O O O O Hf O O O Hf O Hf O O O O Hf O O Hf Hf O O O Hf O O Hf O Hf O O O Hf Hf O O O Hf Hf O O O O Hf O O O B B O B O O O O O O P O O B O O B O O B P", "tags": "1011100110110100010100100110001000010111100100001000111100111110010101012111221222212211122121112112112221111211222212122112211221112212211122211111111111111111111111", "positions_angstrom": [[7.742, 2.586, 9.738], [5.072, 6.774, 6.38], [6.259, 5.183, 8.944], [8.089, 4.263, 11.68], [0.826, 8.334, 11.89], [7.881, 7.636, 6.043], [1.552, 8.604, 6.385], [4.094, 7.176, 13.697], [4.686, 5.413, 9.408], [4.148, 9.952, 6.218], [8.319, 0.128, 11.549], [5.084, 6.877, 10.095], [2.979, 3.093, 6.287], [3.163, 2.518, 11.886], [3.766, 5.393, 8.11], [9.77, 1.144, 8.474], [4.413, 2.364, 6.519], [7.508, 8.99, 13.945], [8.202, 1.289, 8.878], [3.943, 4.433, 10.403], [1.189, 4.68, 7.869], [5.832, 3.13, 6.211], [1.973, 0.192, 11.914], [2.469, 7.542, 7.25], [9.342, 5.638, 5.322], [0.879, 6.791, 11.433], [3.38, 0.92, 11.71], [9.357, 4.074, 5.768], [6.7, 7.83, 8.234], [0.802, 9.751, 7.249], [1.07, 6.592, 9.823], [0.252, 5.694, 8.73], [4.373, 0.968, 5.67], [9.897, 6.681, 7.73], [2.63, 5.498, 5.787], [7.872, 6.669, 10.428], [3.447, 0.871, 8.672], [7.784, 1.551, 12.128], [0.724, 9.782, 9.757], [5.78, 3.069, 11.598], [9.976, 6.109, 11.906], [7.42, 2.819, 6.49], [1.883, 1.278, 8.488], [4.192, 4.664, 13.012], [0.444, 3.66, 5.68], [4.423, 2.023, 8.107], [1.805, 4.212, 6.412], [0.62, 0.262, 8.488], [7.288, 2.058, 16.165], [3.784, 10.035, 7.81], [9.432, 7.019, 6.189], [6.34, 7.835, 6.657], [4.491, 0.552, 12.831], [9.678, 4.867, 9.631], [6.606, 6.74, 9.434], [2.13, 6.101, 12.166], [8.34, 2.939, 5.082], [7.462, 1.465, 7.424], [2.321, 5.478, 14.688], [3.878, 0.598, 10.206], [4.293, 3.651, 11.762], [8.87, 5.45, 10.915], [3.189, 5.903, 13.347], [3.541, 6.37, 6.835], [8.438, 3.956, 7.166], [7.927, 0.047, 9.944], [2.795, 9.296, 5.512], [7.345, 2.874, 11.286], [5.598, 9.187, 6.092], [9.906, 0.129, 11.796], [0.24, 7.899, 5.646], [0.74, 9.852, 11.364], [7.738, 3.118, 21.899], [9.736, 1.694, 16.177], [2.973, 6.574, 19.754], [2.428, 8.801, 15.946], [7.738, 10.119, 21.9], [3.9, 1.364, 22.397], [8.902, 1.371, 20.266], [1.234, 6.613, 23.492], [7.782, 1.366, 23.857], [10.266, 6.615, 22.098], [10.265, 3.115, 22.1], [8.165, 3.233, 19.805], [2.529, 4.864, 23.868], [1.235, 3.113, 23.492], [3.532, 8.54, 20.312], [2.79, 7.849, 18.011], [8.113, 6.477, 18.248], [7.782, 4.866, 23.855], [6.489, 3.113, 23.486], [10.437, 5.772, 17.352], [9.152, 4.864, 22.384], [5.005, 3.442, 19.339], [6.398, 0.212, 16.139], [7.39, 0.12, 19.521], [0.088, 1.364, 23.912], [5.455, 8.577, 16.656], [6.488, 5.848, 16.158], [5.342, 1.363, 23.918], [4.002, 1.601, 20.256], [5.95, 9.28, 14.311], [1.235, 10.113, 23.492], [0.088, 4.865, 23.914], [2.488, 6.617, 21.911], [5.35, 4.171, 17.522], [9.99, 6.584, 19.371], [8.85, 7.995, 20.222], [9.762, 9.948, 16.412], [10.264, 10.113, 22.101], [2.242, 4.961, 17.001], [8.168, 10.029, 15.033], [5.013, 10.114, 22.105], [6.488, 6.612, 23.486], [2.529, 1.367, 23.869], [5.341, 8.362, 23.917], [5.505, 7.41, 15.053], [9.152, 1.364, 22.385], [5.81, 0.147, 18.076], [2.487, 3.118, 21.909], [7.739, 6.617, 21.899], [6.92, 6.763, 19.871], [4.884, 0.971, 15.186], [2.53, 8.366, 23.866], [3.901, 8.363, 22.395], [1.364, 5.442, 19.096], [8.596, 6.2, 16.295], [5.342, 4.863, 23.917], [7.781, 8.365, 23.854], [9.246, 4.97, 20.272], [4.788, 8.892, 18.509], [1.762, 9.586, 19.898], [0.087, 8.362, 23.914], [5.013, 3.113, 22.105], [0.923, 9.352, 17.787], [6.489, 10.112, 23.487], [9.152, 8.363, 22.384], [4.252, 5.723, 16.02], [6.523, 2.068, 19.549], [1.028, 7.785, 20.027], [5.013, 6.613, 22.103], [3.9, 4.863, 22.396], [2.487, 10.12, 21.91], [3.82, 4.817, 20.271], [3.242, 10.425, 18.581], [1.164, 5.324, 17.736], [1.986, 8.655, 17.218], [2.893, 10.489, 14.396], [1.966, 9.822, 15.094], [7.542, 7.398, 14.42], [9.416, 7.968, 16.253], [7.794, 9.338, 12.399], [0.67, 10.093, 15.015], [8.783, 4.12, 15.695], [3.315, 2.531, 18.179], [2.972, 1.404, 19.108], [6.581, 4.689, 19.912], [8.362, 10.299, 17.858], [4.136, 0.474, 14.166], [6.379, 8.805, 19.78], [5.001, 6.849, 19.025], [2.894, 5.368, 15.894], [1.545, 1.184, 19.631], [8.709, 3.18, 17.921], [5.397, 5.159, 16.665], [8.663, 2.748, 16.422]]}, "structure_after_r2SCAN": {"cell_angstrom": [10.5, 10.5, 29.0], "elements": "O O O O O O Si O Si Si Si O O O O O Si Si Si O O O O O O Si Si Si O O O Si O O O O Si O O O O Si O O O O Si Si O O Si Si O O Si O O O O O Si Si Si Si O O O Si O O O Si O O Hf O O Hf O Hf O O O Hf O Hf O O O O Hf O Hf Hf Hf Hf O O O O O O Hf O O O Hf O Hf O O O O Hf O O Hf Hf O O O Hf O O Hf O Hf O O O Hf Hf O O O Hf Hf O O O O Hf O O O B B O B O O O O O O P O O B O O B O O B P", "tags": "1011100110110100010100100110001000010111100100001000111100111110010101012111221222212211122121112112112221111211222212122112211221112212211122211111111111111111111111", "positions_angstrom": [[7.724, 2.58, 9.737], [5.072, 6.774, 6.38], [6.256, 5.185, 8.933], [8.075, 4.26, 11.668], [0.824, 8.322, 11.881], [7.881, 7.636, 6.043], [1.552, 8.604, 6.385], [4.046, 7.148, 13.706], [4.685, 5.415, 9.408], [4.148, 9.952, 6.218], [8.28, 0.119, 11.559], [5.083, 6.878, 10.088], [2.979, 3.093, 6.287], [3.141, 2.514, 11.863], [3.766, 5.393, 8.11], [9.77, 1.144, 8.474], [4.413, 2.364, 6.519], [7.4, 8.982, 13.959], [8.202, 1.289, 8.878], [3.952, 4.432, 10.403], [1.189, 4.68, 7.869], [5.832, 3.13, 6.211], [1.925, 0.21, 11.895], [2.469, 7.542, 7.25], [9.342, 5.638, 5.322], [0.868, 6.781, 11.428], [3.344, 0.914, 11.707], [9.357, 4.074, 5.768], [6.7, 7.83, 8.234], [0.802, 9.751, 7.249], [1.066, 6.588, 9.82], [0.252, 5.694, 8.73], [4.373, 0.968, 5.67], [9.897, 6.681, 7.73], [2.63, 5.498, 5.787], [7.867, 6.665, 10.423], [3.447, 0.871, 8.672], [7.774, 1.554, 12.126], [0.697, 9.782, 9.756], [5.764, 3.058, 11.611], [9.963, 6.104, 11.888], [7.42, 2.819, 6.49], [1.883, 1.278, 8.488], [4.149, 4.637, 13.028], [0.444, 3.66, 5.68], [4.423, 2.023, 8.107], [1.805, 4.212, 6.412], [0.62, 0.262, 8.488], [7.174, 2.029, 16.19], [3.784, 10.035, 7.81], [9.432, 7.019, 6.189], [6.34, 7.835, 6.657], [4.412, 0.539, 12.866], [9.671, 4.864, 9.618], [6.602, 6.737, 9.431], [2.105, 6.074, 12.166], [8.34, 2.939, 5.082], [7.462, 1.465, 7.424], [2.26, 5.461, 14.692], [3.868, 0.59, 10.208], [4.277, 3.644, 11.763], [8.863, 5.441, 10.9], [3.146, 5.873, 13.36], [3.541, 6.37, 6.835], [8.438, 3.956, 7.166], [7.918, 0.048, 9.946], [2.795, 9.296, 5.512], [7.327, 2.872, 11.288], [5.598, 9.187, 6.092], [9.862, 0.076, 11.819], [0.24, 7.899, 5.646], [0.708, 9.838, 11.362], [7.572, 3.12, 21.958], [9.62, 1.673, 16.25], [2.85, 6.58, 19.819], [2.343, 8.789, 16.001], [7.571, 10.122, 21.959], [3.733, 1.367, 22.456], [8.741, 1.371, 20.326], [1.068, 6.616, 23.551], [7.615, 1.369, 23.916], [10.1, 6.618, 22.157], [10.099, 3.118, 22.159], [8.019, 3.228, 19.855], [2.362, 4.866, 23.927], [1.068, 3.116, 23.551], [3.408, 8.546, 20.375], [2.657, 7.883, 18.095], [7.975, 6.476, 18.314], [7.615, 4.868, 23.914], [6.322, 3.115, 23.545], [10.293, 5.745, 17.406], [8.985, 4.867, 22.443], [4.863, 3.444, 19.392], [6.278, 0.188, 16.168], [7.255, 0.11, 19.556], [-0.078, 1.366, 23.972], [5.373, 8.561, 16.7], [6.386, 5.828, 16.211], [5.176, 1.365, 23.977], [3.842, 1.625, 20.305], [5.84, 9.265, 14.331], [1.068, 10.115, 23.552], [-0.079, 4.868, 23.973], [2.322, 6.62, 21.97], [5.204, 4.175, 17.574], [9.848, 6.592, 19.434], [8.696, 7.985, 20.283], [9.641, 9.932, 16.45], [10.098, 10.116, 22.16], [2.115, 5.027, 17.025], [8.054, 10.003, 15.068], [4.846, 10.116, 22.164], [6.322, 6.615, 23.545], [2.362, 1.37, 23.928], [5.175, 8.365, 23.976], [5.421, 7.393, 15.093], [8.985, 1.367, 22.444], [5.694, 0.145, 18.112], [2.32, 3.121, 21.968], [7.573, 6.62, 21.958], [6.774, 6.756, 19.93], [4.75, 0.925, 15.236], [2.363, 8.369, 23.925], [3.734, 8.366, 22.454], [1.24, 5.476, 19.136], [8.482, 6.174, 16.374], [5.175, 4.866, 23.976], [7.614, 8.368, 23.913], [9.093, 4.978, 20.325], [4.669, 8.897, 18.54], [1.648, 9.58, 19.94], [-0.079, 8.365, 23.973], [4.846, 3.116, 22.164], [0.797, 9.35, 17.807], [6.322, 10.115, 23.546], [8.986, 8.366, 22.443], [4.146, 5.757, 16.075], [6.379, 2.072, 19.581], [0.874, 7.814, 20.098], [4.846, 6.615, 22.162], [3.733, 4.866, 22.455], [2.32, 10.122, 21.969], [3.677, 4.818, 20.328], [3.133, 10.44, 18.628], [1.037, 5.348, 17.778], [1.866, 8.661, 17.264], [2.779, 10.433, 14.392], [1.864, 9.779, 15.121], [7.435, 7.391, 14.42], [9.289, 7.942, 16.317], [7.7, 9.359, 12.419], [0.559, 10.024, 15.054], [8.673, 4.082, 15.731], [3.163, 2.533, 18.21], [2.831, 1.411, 19.143], [6.431, 4.685, 19.966], [8.252, 10.26, 17.917], [4.023, 0.436, 14.194], [6.236, 8.805, 19.831], [4.861, 6.848, 19.073], [2.794, 5.394, 15.919], [1.409, 1.175, 19.658], [8.552, 3.162, 17.967], [5.278, 5.167, 16.72], [8.54, 2.723, 16.467]]}, "run_times": ["melt and quench of 2 cells with the learned potential PET-MAD, 64 runs (166 atoms): 1,981 to 5,864 s each on 4 vCPUs (AMD EPYC, Intel Xeon).", "r²SCAN relaxation, 127 runs (166 atoms): 99 to 917 s each on 16 vCPUs (AMD EPYC, Intel Xeon).", "HSE06 single point, 4 runs (166 atoms): 399 to 1,049 s each on 16 vCPUs (AMD EPYC, Intel Xeon)."]}